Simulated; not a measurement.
{"formula": "Ca2NiSi2", "space_group": "C2/m", "property": "relaxed structure and formation energy", "method": {"name": "r²SCAN", "program": "dft", "known_error": "On alloys and other crystals with few anions or none in our tests, it missed measured formation enthalpies by 0.05 eV per atom and volumes by 1.5% on average. Its competing phases and elements may have used any of our builds. Put on one zero, their energies agreed within 0.13 meV per atom in nine of ten, but about one magnetic run in fifty ended in another state."}, "notes": ["The hull is built from a list of measured and predicted phases of these elements, in the same method. Most of those were relaxed by a learned potential and then loosely by DFT, which in a few left the potential's cell as it was.", "In our tests the cohesive energies of 22 transition metals missed by 0.4 eV per atom on average, and a compound carries its elements' errors in proportion.", "The states at the Fermi level are averaged over about 0.1 eV.", "A label such as Ca1 counts that element's sites, in the structure's order.", "The formation energy is relative to fcc Ca, ferromagnetic fcc Ni and diamond Si.", "Our list of phases has no other structure of this formula, so none was compared."], "structure": {"cell": {"a": 10.823, "b": 4.143, "c": 10.181, "beta": 118.26}, "sites": [["Ca", "4i", -0.003, 0, 0.3333], ["Ca", "4i", 0.1902, 0, 0.1078], ["Ni", "4i", 0.2859, 0, 0.6534], ["Si", "4i", 0.314, 0, 0.4378], ["Si", "4i", 0.4964, 0, 0.1182]], "relaxed_in": "r²SCAN", "before_relaxation": {"source": "a guess, made by putting other elements into a structure that a learned potential had relaxed, and scaling its cell", "space_group": "C2/m", "cell": {"a": 10.415, "b": 4.197, "c": 10.176, "beta": 118.11}, "sites": [["Ca", "4i", 0.0023, 0, 0.332], ["Ca", "4i", 0.1879, 0, 0.109], ["Ni", "4i", 0.2792, 0, 0.6468], ["Si", "4i", 0.3346, 0, 0.4376], ["Si", "4i", 0.4923, 0, 0.1228]]}}, "values": {"formation_energy_eV_per_atom": -0.551, "energy_above_hull_meV_per_atom": 62, "cohesive_energy_eV_per_atom": 4.18, "band_gap_eV": 0.0, "states_at_fermi_level_per_eV_per_atom": 0.52, "unenhanced_sommerfeld_coefficient_mJ_per_K2_per_mol_of_atoms": 1.23, "density_g_per_cm3": 3.22, "volume_Å3_per_atom": 20.11, "magnetic_order": "none", "dimensions_of_bonding": 3, "is_polar": false, "nearest_neighbours_Å": {"Ni–Si": 2.32, "Ca–Si": 2.97}, "neighbours": {"Ca1": "7 Si at 3.01 to 3.37 Å, 4 Ni (2 at 3.09, 1 at 3.13 and 1 at 3.28 Å) and 3 Ca (1 at 3.36 and 2 at 3.66 Å)", "Ca2": "6 Si at 2.97 to 3.27 Å, 2 Ni at 3.11 Å and 6 Ca at 3.64 to 3.77 Å", "Ni": "4 Si (2 at 2.32, 1 at 2.35 and 1 at 2.40 Å) and 6 Ca at 3.09 to 3.28 Å", "Si1": "3 Ni (2 at 2.32 and 1 at 2.35 Å), 6 Ca at 2.97 to 3.37 Å and 2 Si at 3.08 Å", "Si2": "1 Ni at 2.40 Å, 1 Si at 2.44 Å (Ni–Si–Si 119°) and 7 Ca at 2.99 to 3.27 Å"}, "shortest_distances_of_other_pairs_Å": {"Ni–Ni": 3.51}, "lowest_mixture_of_other_formulas": [{"formula": "CaNi2Si2", "space_group": "I4/mmm", "share_of_atoms": 0.5, "formation_energy_eV_per_atom": -0.653, "structure_is_from": "the Materials Project"}, {"formula": "Ca5Si3", "space_group": "I4/mcm", "share_of_atoms": 0.4, "formation_energy_eV_per_atom": -0.564, "structure_is_from": "the Materials Project"}, {"formula": "CaSi", "space_group": "Cmcm", "share_of_atoms": 0.1, "formation_energy_eV_per_atom": -0.609, "structure_is_from": "the Materials Project"}], "energy_above_that_mixture_meV_per_atom": 62}, "notes_on_the_results": {"notes": ["DFT reaches this structure both by itself and after a learned potential has taken the relaxation's first steps. No distortion of lower symmetry was looked for, except any that an order of spins or orbitals brings, so the crystal may be unstable against one.", "No lower state came from starting with parallel or opposed spins."]}, "run_times": {"relaxation_and_ground_state": ["The learned potential PET-OMat, first guess at the structure, which DFT may not use (10 atoms): 10 s on 4 vCPUs (Intel Xeon).", "r²SCAN single point, 3 runs (10 atoms): from 13 s to 14 s (both of those: 64 k-points, spin-polarised) on 4 vCPUs (AMD EPYC), summing to 40 s.", "r²SCAN single point, 9 runs: from 8 s (10 atoms, 160 k-points, spin-polarised, light settings) to 20 s (20 atoms, 80 k-points, spin-polarised, light settings) on 16 vCPUs (AMD EPYC), summing to 1.9 min.", "r²SCAN relaxation, 2 runs (10 atoms): 11 s (100 k-points, 6 steps) and 15 s (240 k-points, 7 steps) on 16 vCPUs (AMD EPYC).", "r²SCAN single point with band energies (10 atoms, 240 k-points, bands at 315 k-points): 15 s on 16 vCPUs (AMD EPYC).", "Together these used 44 vCPU-minutes."]}}